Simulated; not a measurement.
{"material": "amorphous Ge₅₀Te₅₀", "family": "infrared chalcogenide glasses", "design": {"base": "Te", "second": "Ge", "second_percent": 50, "third": null, "third_percent": 0, "fourth": null, "fourth_percent": 0}, "nominal_atomic_percent": {"Ge": 50.0, "Te": 50.0}, "method": "One cell of this glass, which learned potentials quenched from the melt and DFT then relaxed. One cell's values scatter about the glass's. The melts were cooled under a load, which was chosen to bring six trial glasses near their measured densities. So fast a quench leaves more disorder than a real glass has, and the composition may really crystallise or unmix. The cells were relaxed in r²SCAN+rVV10 at one k-point, without spin, first by VASP and then more tightly by our DFT code, which moved this cell's atoms by up to 0.56 Å. The density, the neighbours, the spectrum and HSE06's levels are our DFT code's, of the cells as it left them. The moduli, the formation energy and any dielectric constant are VASP's, of the cells as VASP had left them. A cell counts as relaxed if no force is over 0.15 eV/Å. A learned potential proposes how the ions follow a strain or a field, and directions in which it slides are pinned. That can leave one cell's modulus a fifth too high. The moduli are Voigt's averages, an upper bound. Neighbours are counted within 0.4 Å of the sum of their covalent radii but not across four-membered rings, and their means are over the atoms. The mean bond length averages each kind of bond's median. The formation energy is from the elements' crystals and molecules, whose runs had their own cutoff and k-meshes, with no correction. The electrons' responses are plain r²SCAN's. The spectrum is our DFT code's, of independent electrons on a 2×2×2 mesh, with the empty bands raised by HSE06's shift. Tauc's line is fitted where α is 100,000 to 400,000 per cm. The index is at 1550 nm, from that spectrum alone. The index leaves out the defects' absorption, below the Tauc gap or under 0.25 eV in r²SCAN. A nearly gapless cell's index can be a fifth from the others'. In plain r²SCAN this cell's gap is 0.42 eV at Γ, but 0.09 eV on the spectrum's mesh, so a gap at Γ overstates its band gap.", "check_against_measurements": {"summary": "Against measurements on chalcogenide films and glasses, this method's mean error, and its root-mean-square error in a change, were: density 3% low and 4% (32 cases, and 1 with no value); Young's modulus 14% low and 20% (32 cases); index 7% high and 11% (18 cases); dielectric constant κ 4% high and 24% (8 cases, and 2 with no value); Tauc gap 22% low and 29% (27 cases). Over amorphous materials of all sorts, they were 1% high and 2% for 50 bond lengths, and 1% high and 13% for 53 coordination numbers. Between like materials the Tauc gap did no better than predicting no change. There were too few cases to judge dielectric constant κ. No formation energy or thermal conductivity was compared. The check didn't have our DFT code's relaxation, spectra and levels, so the errors with those are untested.", "properties": {"density": {"bar": "met", "least_change_taken_as_resolved": "10%"}, "Young's modulus": {"bar": "missed, with an error in a change of 20%, against a bar of 13% and 44% for predicting no change", "least_change_taken_as_resolved": "22%"}, "refractive index": {"bar": "missed, with an error in a change of 11%, against a bar of 3.5% and 22% for predicting no change", "least_change_taken_as_resolved": "13%"}, "mean bond length": {"bar": "missed, with an error in a change of 2.7% among films, against a bar of 2% and 22% for predicting no change", "least_change_taken_as_resolved": "4%"}, "mean coordination number": {"bar": "missed, with an error in a change of 13% (15% among films), against a bar of 10% and 69% for predicting no change", "least_change_taken_as_resolved": "17%"}}, "failed": {"Tauc gap, between like materials": "an error in a change of 29%, against a bar of 9% and 24% for predicting no change"}}, "atoms_in_the_cell": {"Ge": 50, "Te": 50}, "density_g_per_cm3": 5.616, "youngs_modulus_gpa": null, "mean_coordination": 3.02, "mean_bond_length_angstrom": 2.708, "formation_energy_ev_per_atom": 0.065, "refractive_index": 4.952, "bulk_modulus_gpa": null, "shear_modulus_gpa": null, "hse06_gap_between_levels_at_gamma_ev": 0.591, "failures": ["It gave no response to a field. As VASP had left it, its gap in r²SCAN is under 0.25 eV, which is too narrow for a finite field."], "structure_from_the_learned_potential": {"cubic_cell_side_angstrom": 14.217, "positions_angstrom": {"Ge": [[8.319, 14.103, 13.803], [7.156, 8.672, 9.554], [7.108, 12.659, 1.458], [7.491, 4.868, 11.417], [3.639, 9.071, 12.021], [3.096, 3.062, 7.854], [9.854, 6.517, 2.863], [6.187, 7.194, 0.424], [9.127, 3.214, 10.509], [7.117, 3.382, 6.967], [2.272, 12.077, 14.076], [3.026, 13.758, 5.754], [4.399, 4.175, 13.328], [5.089, 11.603, 2.544], [11.254, 0.662, 11.784], [1.585, 7.556, 11.72], [0.859, 0.039, 8.637], [3.254, 11.284, 5.768], [13.332, 6.982, 0.83], [12.349, 12.399, 12.15], [0.381, 8.944, 6.249], [0.489, 8.972, 8.824], [6.322, 5.875, 4.405], [4.237, 11.901, 9.749], [10.149, 0.687, 7.685], [0.594, 0.25, 5.17], [3.544, 0.87, 11.939], [6.08, 8.93, 5.879], [11.699, 12.38, 5.542], [1.804, 9.836, 4.274], [13.573, 8.742, 11.855], [9.204, 6.389, 7.544], [0.424, 6.396, 6.287], [5.128, 0.788, 5.009], [13.589, 4.275, 3.427], [5.196, 9.113, 1.928], [1.332, 14.119, 11.198], [5.619, 10.986, 11.956], [12.776, 3.469, 9.57], [10.731, 6.8, 5.358], [13.286, 9.582, 2.194], [7.719, 11.919, 8.193], [0.435, 3.394, 13.381], [1.276, 5.878, 9.917], [7.37, 3.375, 1.774], [9.77, 8.523, 13.536], [5.811, 1.34, 10.77], [8.761, 0.859, 4.045], [10.822, 13.006, 1.841], [2.765, 3.479, 2.984]], "Te": [[1.464, 5.953, 13.891], [4.345, 3.311, 5.42], [1.834, 11.535, 10.913], [6.524, 6.314, 7.156], [10.648, 9.043, 1.864], [8.413, 9.499, 7.218], [0.331, 1.964, 2.857], [10.107, 1.239, 1.222], [2.803, 12.854, 2.582], [10.184, 11.953, 13.75], [1.44, 5.866, 3.597], [12.442, 4.739, 5.77], [7.566, 8.162, 3.612], [3.922, 9.922, 7.977], [8.453, 4.096, 4.217], [13.938, 0.179, 13.282], [7.316, 0.61, 6.547], [2.933, 9.437, 0.342], [9.755, 3.706, 7.958], [12.394, 0.786, 9.326], [10.397, 12.25, 8.111], [9.231, 7.025, 10.136], [3.739, 7.985, 4.245], [8.648, 6.096, 0.064], [13.17, 12.436, 2.734], [2.762, 2.142, 14.198], [5.424, 7.112, 12.066], [0.581, 2.268, 7.006], [8.698, 0.615, 10.463], [2.739, 5.873, 7.703], [8.921, 12.245, 3.528], [5.973, 1.086, 2.512], [4.827, 13.163, 13.349], [12.423, 9.994, 9.896], [5.073, 4.971, 1.649], [13.223, 6.564, 8.856], [8.068, 11.029, 10.792], [11.413, 0.904, 5.239], [3.779, 0.02, 8.324], [11.361, 3.407, 11.972], [5.738, 3.699, 9.496], [7.119, 10.187, 0.045], [12.128, 9.104, 5.358], [6.619, 2.58, 13.067], [5.831, 11.628, 5.051], [14.188, 12.233, 6.93], [11.91, 4.782, 1.536], [11.972, 6.905, 12.733], [1.116, 3.31, 10.691], [13.736, 10.546, 13.772]]}}, "structure_relaxed_by_dft": {"cubic_cell_side_angstrom": 14.358, "positions_angstrom": {"Ge": [[8.45, 14.199, 13.934], [7.273, 8.701, 9.591], [7.371, 12.61, 1.414], [7.416, 4.721, 11.645], [3.898, 9.182, 12.086], [3.059, 3.104, 7.891], [9.961, 6.66, 2.823], [6.235, 7.083, 0.37], [9.15, 3.219, 10.581], [7.164, 3.41, 7.003], [2.247, 11.928, 14.15], [3.106, 13.992, 5.883], [4.417, 3.999, 13.566], [5.33, 11.597, 2.572], [11.265, 0.609, 11.563], [1.639, 8.581, 10.868], [0.815, 0.037, 8.678], [3.278, 11.497, 5.784], [13.58, 6.78, 0.603], [12.466, 12.885, 12.332], [0.404, 9.123, 6.353], [0.0, 8.92, 8.863], [6.395, 6.031, 4.544], [3.928, 12.006, 9.601], [10.204, 0.635, 7.693], [0.638, 0.241, 5.218], [3.51, 0.756, 12.235], [6.143, 9.062, 5.939], [11.883, 12.486, 5.394], [1.824, 10.262, 4.109], [13.869, 9.023, 12.17], [9.387, 6.409, 7.777], [0.592, 6.564, 6.173], [5.112, 0.956, 5.013], [13.673, 4.436, 3.531], [5.607, 9.165, 1.79], [1.207, 0.119, 11.435], [5.366, 11.285, 11.483], [13.003, 3.499, 9.722], [10.799, 6.94, 5.538], [13.703, 8.838, 2.091], [7.841, 12.132, 8.447], [0.492, 3.354, 13.725], [1.31, 6.045, 10.178], [7.302, 3.262, 1.974], [10.03, 8.747, 13.839], [5.691, 1.318, 11.046], [8.864, 0.79, 4.079], [11.001, 13.216, 1.853], [2.696, 3.561, 3.032]], "Te": [[1.541, 5.832, 14.174], [4.271, 3.44, 5.425], [1.625, 11.754, 10.904], [6.727, 6.373, 7.335], [11.018, 9.116, 2.014], [8.437, 9.722, 7.297], [0.304, 2.126, 2.905], [10.245, 1.259, 1.104], [2.832, 12.511, 2.528], [10.428, 12.099, 13.913], [1.431, 6.066, 3.583], [12.692, 4.984, 5.989], [7.674, 8.325, 3.686], [3.816, 9.998, 7.929], [8.425, 4.223, 4.335], [14.171, 14.353, 13.761], [7.374, 0.643, 6.474], [3.216, 9.364, 0.219], [9.783, 3.707, 8.01], [12.499, 0.874, 9.208], [10.531, 12.386, 8.245], [9.337, 7.107, 10.359], [3.716, 8.321, 3.897], [8.808, 6.307, 0.149], [13.269, 12.61, 2.871], [2.81, 2.017, 0.166], [5.421, 7.039, 12.175], [0.595, 2.326, 7.011], [8.765, 0.585, 10.651], [2.666, 5.856, 7.785], [9.104, 12.355, 3.542], [5.674, 1.072, 2.482], [4.896, 13.069, 13.387], [12.601, 10.316, 10.246], [5.087, 5.011, 1.684], [13.264, 6.513, 9.104], [8.006, 11.067, 10.976], [11.422, 0.903, 5.254], [3.885, 0.046, 8.42], [11.47, 3.269, 12.038], [5.72, 3.685, 9.716], [7.473, 10.273, 0.111], [12.166, 9.187, 5.792], [6.687, 2.462, 13.322], [5.856, 11.751, 5.109], [14.306, 12.366, 6.854], [12.002, 4.851, 1.563], [12.195, 7.063, 12.757], [1.144, 3.301, 10.955], [13.921, 10.519, 14.325]]}}, "structure_as_vasp_had_left_it": {"cubic_cell_side_angstrom": 14.368, "positions_angstrom": {"Ge": [[8.419, 14.287, 13.874], [7.308, 8.8, 9.642], [7.189, 12.767, 1.372], [7.433, 4.802, 11.64], [3.847, 9.171, 12.174], [3.097, 3.076, 7.983], [10.002, 6.71, 2.812], [6.224, 7.103, 0.477], [9.115, 3.241, 10.523], [7.22, 3.439, 6.886], [2.266, 11.95, 14.202], [3.151, 13.945, 5.985], [4.374, 4.05, 13.596], [5.253, 11.654, 2.642], [11.186, 0.572, 11.489], [1.607, 8.385, 10.917], [0.938, 14.277, 8.689], [3.31, 11.449, 5.928], [13.564, 6.848, 0.557], [12.365, 12.848, 12.254], [0.455, 9.073, 6.381], [0.073, 8.829, 8.876], [6.417, 6.068, 4.5], [4.273, 11.983, 9.854], [10.249, 0.675, 7.653], [0.73, 0.201, 5.248], [3.485, 0.831, 12.266], [6.172, 9.068, 5.983], [11.864, 12.484, 5.252], [1.871, 10.162, 4.273], [13.834, 9.032, 12.089], [9.388, 6.455, 7.752], [0.697, 6.55, 6.064], [5.106, 0.932, 5.065], [13.69, 4.446, 3.488], [5.519, 9.203, 1.85], [1.278, 0.009, 11.38], [5.699, 11.197, 11.934], [12.987, 3.425, 9.687], [10.863, 6.943, 5.511], [13.695, 8.927, 2.024], [7.866, 12.163, 8.46], [0.4, 3.434, 13.682], [1.194, 5.956, 10.124], [7.246, 3.185, 2.004], [9.999, 8.727, 13.772], [5.654, 1.434, 11.065], [8.88, 0.81, 4.037], [10.953, 13.238, 1.786], [2.729, 3.44, 3.08]], "Te": [[1.51, 5.898, 14.104], [4.295, 3.425, 5.504], [1.854, 11.68, 11.045], [6.702, 6.42, 7.306], [10.997, 9.159, 1.94], [8.481, 9.739, 7.332], [0.268, 2.095, 2.962], [10.242, 1.295, 1.05], [2.746, 12.532, 2.64], [10.346, 12.101, 13.889], [1.5, 6.029, 3.512], [12.802, 5.007, 6.002], [7.738, 8.361, 3.702], [4.002, 10.004, 8.073], [8.454, 4.22, 4.332], [14.089, 0.039, 13.583], [7.411, 0.667, 6.46], [3.131, 9.363, 0.331], [9.819, 3.745, 7.959], [12.532, 0.783, 9.191], [10.537, 12.409, 8.116], [9.279, 7.068, 10.377], [3.809, 8.226, 4.169], [8.791, 6.309, 0.194], [13.251, 12.644, 2.753], [2.689, 2.08, 0.158], [5.427, 7.026, 12.312], [0.632, 2.236, 7.099], [8.686, 0.596, 10.579], [2.647, 5.836, 7.812], [9.046, 12.38, 3.464], [5.474, 1.079, 2.494], [4.866, 13.237, 13.534], [12.696, 10.37, 10.115], [5.068, 5.0, 1.738], [13.174, 6.465, 9.048], [8.277, 11.114, 10.945], [11.425, 0.916, 5.191], [3.931, 0.006, 8.52], [11.446, 3.214, 11.998], [5.684, 3.792, 9.738], [7.266, 10.361, 0.011], [12.252, 9.178, 5.685], [6.671, 2.524, 13.358], [5.859, 11.776, 5.16], [14.267, 12.342, 6.733], [12.023, 4.879, 1.5], [12.122, 7.103, 12.726], [1.112, 3.293, 10.952], [13.902, 10.56, 14.223]]}}, "notes_on_the_results": {"why_null": "Values of youngs_modulus_gpa, bulk_modulus_gpa and shear_modulus_gpa that aren't known to be sound are left out."}, "run_times": ["melt and quench on a learned NEP in LAMMPS, and an anneal on PET-MAD-S 1.6, 6 runs (100 atoms): 728 to 1,445 s each on 4 vCPUs (AMD EPYC, Intel Xeon).", "r²SCAN+rVV10 relaxation in our DFT code, 6 runs (100 atoms): 80 to 363 s each on 8 vCPUs (Intel Xeon).", "r²SCAN optical spectrum and HSE06 levels in our DFT code, 6 runs (100 atoms): 109 to 497 s each on 16 vCPUs (AMD EPYC, Intel Xeon)."]}